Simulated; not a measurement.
{"formula": "La2NiRh3Ga4", "space_group": "P-4m2", "property": "magnetic moments under pressure", "method": {"name": "r²SCAN, from cells of slightly less and more volume with the shape and atoms relaxed, at 0 K", "program": "dft", "known_error": "In our tests of r²SCAN on three strongly magnetic metals, the net moment's fall with pressure was within 12% of the measured one in two of them, but three times too small in YFe₂, and in 29 crystals whose d ln m/d ln V was 1 or more, another meta-GGA found no magnetic order in half, and typically differed by a factor of two in the rest."}, "caution": "The crystal's structure or ground state is in some doubt; see the notes after the results.", "structure": {"cell": {"a": 4.262, "c": 10.191}, "sites": [["La", "2g", 0, 0.5, 0.2432], ["Ni", "1a", 0, 0, 0], ["Rh", "1b", 0.5, 0.5, 0], ["Rh", "2g", 0, 0.5, 0.6316], ["Ga", "1c", 0.5, 0.5, 0.5], ["Ga", "1d", 0, 0, 0.5], ["Ga", "2g", 0, 0.5, 0.8804]], "relaxed_in": "r²SCAN", "starting_structure": "a calculated one from the Alexandria database"}, "values": {"log_moment_slope_with_log_volume": null, "hydrostatic_bulk_modulus_GPa": 116}, "ground_state": {"method": "r²SCAN", "program": "dft", "energy_above_hull_meV_per_atom": 40, "magnetic_order": "ferromagnetic", "kind_of_order_is_decided_in_this_method": false}, "notes_on_the_results": {"notes": ["With 2% less and more volume (steps of 0.02 in ln V), and the shape and atoms relaxed, in the same magnetic order, the pressure changes by +2.39 and −2.26 GPa, which is a bulk modulus of 116 GPa. Each 1% of volume changes a by 0.46% and c by 0.07%.", "The moments are too weak for a slope, at 0.033 μB per atom. From the squeezed cell to the stretched one, the integral of the spin density's size is 0.012, 0.033 and 0.042 μB per atom.", "The remaining notes are on the crystal's structure and ground state.", "The magnetic order is undecided, since the lowest states are too close to rank with confidence. DFT often gives a metal weak moments that the real one lacks, so this one's may not be real."]}, "run_times": {"this_property": ["r²SCAN relaxation in a fixed cell, 8 runs (10 atoms, 486 k-points, spin-polarised): from 28 s (1 step) to 55 s (3 steps) on 16 vCPUs, summing to 5.8 min."]}}